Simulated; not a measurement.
{"property": "adsorption energy", "adsorbate": "SiMe2Cl2", "adsorbate_name": "dichlorodimethylsilane", "adsorbate_formula": "C2H6Cl2Si", "surface": "TiN(111), with a full layer of NH in the places of the next N", "series": ["Adsorption of the methylchlorosilanes on TiN(111), with a full layer of NH in the places of the next N, changing the number of Cl"], "definition": "The energy of the slab with one adsorbate, less those of the relaxed clean slab and the free adsorbate, so that a negative one means binding. It has no zero-point, thermal or spin–orbit term.", "method": "Plane-wave PAW DFT, with a dipole correction and Gaussian smearing of 0.2 eV, extrapolated to none. r²SCAN+rVV10 relaxed the slabs at a cutoff of 570 eV with a shifted 2×2 mesh, and their energies are single points with a shifted 3×3 mesh. rev-vdW-DF2 and vdW-DF2 each relaxed the lowest structure and its references again, with no search of its own (so a looser form may be lower in it) and with the slab scaled to its own lattice, at 510 eV (570 for vdW-DF2). The free adsorbate is in a box, at Γ with 0.01 eV of smearing, relaxed from a conformer that the learned potential OrbMol chose. The DFT code's cutoffs are the middle of a smooth edge, and its single points have its search for lower electronic states. The slab's runs have no spin.", "slab": "The slab was cut from the bulk crystal, with 7 atomic layers, of which 4 are Ti. The lowest 3 are held at the bulk's places. A held layer of O covers its back. Its cell has 48 Ti, 48 N, 12 H and 12 O, and one adsorbate on one side, which is 1.08 per nm².", "search": "The learned potential PET-MAD with D3 and another learned potential proposed poses from 240 starts and 48 further moves. DFT took a few steps in 10 trials, and went on to relax 4. The search was for the whole molecule, and didn't look for its reactions, whose products may lie much lower. Starts were put in contact, so a barrier may lie between the gas and a structure here.", "known_errors": "This sort of face wasn't checked against measurements. On others r²SCAN+rVV10 mostly bound small adsorbates too strongly, with mean errors of 23% for atoms, radicals and CO on bare metals, 31% for other molecules there and 41% on bare conducting compounds. Against the RPA on its own structures, on Cu, Ru, Mo and TiN, r²SCAN+rVV10 bound molecules more strongly by 0.42 eV on average (44%, in 38 cases), and atoms and radicals by 0.45 eV (12%, in 17). rev-vdW-DF2 did so by 21% and 13%. In 70 random cases, two searches that were at least as thorough as this one differed by over 0.05 eV in five (by up to 1.2 eV, or about 50%), and in a sixth only one of them found a minimum with the molecule whole. So a lower structure is missed in a few per cent or more. In 25 cases, 1.3 to 2 times the area moved the energy by 0.02 eV on average (1%), and 0.19 at most. On ten metallic faces two more held layers moved CO's and O's energies by 0.06 eV on average (2%), and by 0.13 at most.", "notes": ["The full, ordered layer is an idealised ending."], "adsorption_energy_eV": {"r²SCAN+rVV10": -0.48, "rev-vdW-DF2": -0.42, "vdW-DF2": -0.43}, "agreement": "The 3 functionals agree on the sign. They span 0.06 eV, or 12% of r²SCAN+rVV10's value.", "in_r²SCAN+rVV10": {"geometry": {"about": "A bond here is a distance within 0.4 Å of the sum of two covalent radii, or 0.3 Å with H.", "binding": "No atom of it is within bonding distance of the surface, and it has no ordinary hydrogen bond.", "pair_that_comes_nearest_to_a_bond_ang": {"adsorbate H to surface H": 2.1}, "height_of_its_lowest_C_over_the_outermost_N_ang": 3.22, "its_most_changed_bonds_free_and_adsorbed_ang": {"Si–Cl": [[2.059, 2.072], [2.058, 2.057]]}, "largest_move_in_the_slab_but_for_H_ang": {"Ti": 0.02}, "shortest_distance_to_its_periodic_images_ang": 6.12}, "parts_of_the_energy_eV": {"straining_the_slab": 0.04, "straining_the_adsorbate": 0.0, "between_its_periodic_images_without_the_slab": -0.01, "joining_the_two_in_those_shapes": -0.51}, "rVV10's_term_within_the_whole_eV": -0.35, "bader_charges_e": {"net_on_the_adsorbate's_atoms": -0.01}, "dipole_of_the_free_adsorbate_debye": 2.35, "work_function_clean_and_covered_eV": [2.49, 3.11], "structure": {"about": "In Å, from the slab's nearest atom, with z along the outward normal.", "cell_ang": [[10.347, 0.0, 0.0], [-5.174, 8.961, 0.0], [0.0, 0.0, 31.0]], "adsorbate": ["Si -1.83 -2.96 2.86", "C -0.87 -1.52 2.21", "H -0.80 -1.58 1.12", "H -1.37 -0.59 2.49", "H 0.14 -1.51 2.63", "C -3.56 -3.08 2.22", "H -4.12 -2.18 2.49", "H -4.07 -3.95 2.64", "H -3.55 -3.17 1.13", "Cl -1.87 -2.88 4.91", "Cl -0.83 -4.70 2.34"], "nearest_atoms_of_the_slab": ["H 0.00 0.00 0.00", "H -5.31 -3.06 0.00", "H -2.55 -4.69 0.00", "H 0.03 -3.20 0.00", "H -2.69 -1.49 0.00", "N -0.04 -3.07 -1.01", "N -2.62 -4.56 -1.01", "N -5.22 -3.06 -1.01", "N -0.04 -0.07 -1.01", "N -2.63 -1.56 -1.01", "H -0.05 -6.05 0.00", "H -2.64 1.43 0.01", "H -5.23 -0.07 0.01", "H -5.21 -6.06 0.01", "H 2.54 -1.58 0.01", "Ti -4.34 -4.55 -2.07", "Ti 0.82 -1.56 -2.07", "Ti -1.76 -3.06 -2.06", "Ti -1.76 -0.06 -2.08", "Ti -4.36 -1.56 -2.08", "N -0.04 -6.05 -1.02"]}}, "as_the_other_functionals_relaxed_it": {"rev-vdW-DF2": {"lattice_longer_by_percent": 0.1, "distance_from_its_H_to_H_ang": 2.12}, "vdW-DF2": {"lattice_longer_by_percent": 2.5, "distance_from_its_Cl_to_H_ang": 2.89}}, "orbital_levels_from_the_vacuum_eV": {"about": "An empty level within 1.2 eV of the vacuum is left out.", "r²SCAN+rVV10": {"free_adsorbate": {"highest_filled": -7.6}}}, "runs_below": "They are those on the slab with its adsorbate, and any that ran out of memory. The references' had like inputs, and are left out with their warnings. The first steps were stopped after six on purpose, which the DFT code can call a failure.", "run_times": ["relaxations with a learned potential, and not DFT (131 atoms): 15 s on one shared H100.", "search for poses with the learned potential PET-MAD-S 1.6.0 and D3 (131 atoms): 996 s on 16 vCPUs (Intel Xeon).", "r²SCAN+rVV10 first steps from several poses in the DFT code, 3 runs (131 atoms): 1,409 to 2,012 s each on 8 vCPUs (Intel Xeon).", "r²SCAN+rVV10 relaxation (131 atoms): 157 s on 8 vCPUs (Intel Xeon).", "run in the DFT code that needed more memory, 2 runs: 398 to 1,415 s each on 8 vCPUs (AMD EPYC, Intel Xeon).", "r²SCAN+rVV10 single point (131 atoms): 310 s on 16 vCPUs (AMD EPYC).", "r²SCAN+rVV10 single point, 3 runs (131 atoms): 825 to 1,560 s each on 8 vCPUs (AMD EPYC, Intel Xeon).", "rev-vdW-DF2 relaxation (131 atoms): 915 s on 8 vCPUs (Intel Xeon).", "rev-vdW-DF2 single point (131 atoms): 411 s on 8 vCPUs (Intel Xeon).", "vdW-DF2 relaxation (131 atoms): 1,064 s on 8 vCPUs (Intel Xeon).", "vdW-DF2 single point (131 atoms): 73 s on 16 vCPUs (AMD EPYC)."]}